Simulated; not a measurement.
{"property": "energy of a planar fault", "host": "GaAs", "host_structure": "zinc-blende", "fault": "shifted antiphase boundary on (1 1 0)", "series": ["The shifted antiphase boundary on (1 1 0) in zinc-blende crystals", "Planar faults in zinc-blende GaAs"], "definition": "The energy is the excess over the perfect crystal, for each unit of the fault's area. The two elements change places across the boundary, and one side is shifted by 1/4[1 -1 2], so that as built no like atoms bond. As it relaxed, its two sides moved 0.3 Å sideways from the ideal structure's.", "method": "r²SCAN, with plane waves and PAW, in a periodic cell of 60 atoms with no vacuum, and two boundaries in its 61 Å. The learned potential PET-MAD relaxed 4 shaken starts, and 4 in cells doubled in the plane. r²SCAN relaxed the ideal structure, the potential's lowest and a shake of the best, with the atoms and the cell's third vector free. No atom was added or removed. The plane waves faded out smoothly about a cutoff of 390 eV, with Gaussian smearing of 0.01 eV, and energies are taken to zero width. It was relaxed on 7×5×1 k-points, and its energy is on 12×8×1. The DFT code's search for lower electronic states ran on each final structure, and included magnetic ones. HSE06, PBEsol and LDA repeated it as single points on r²SCAN's structures, at 300, 300 and 300 eV. The structures were scaled by 0.999 for PBEsol and 0.989 for LDA, which brings the pure host to that functional's own volume. HSE06 took the coarser mesh, and its energies add r²SCAN's change from that to the finer one. TASK gave band edges alone. There is no spin–orbit coupling, and no vibration or temperature. Neighbours are listed out to 2.99 Å, or to 1.22 times the nearest one's distance if that is more.", "known_errors": "Boundaries of this sort haven't been checked against measurements. Cells half as long again moved 14 faults' energies by 1.2 mJ/m² (0.5%) on average, and at most by 9 (2.5%). A search with about three times the starts changed none of 19 boundaries drawn at random.", "fault_energy_mJ_per_m2": {"r2SCAN": 700, "HSE06": 688, "PBEsol": 648, "LDA": 701}, "agreement": "The methods agree on the sign. They span 53, or 8% of their mean size.", "band_edges": {"about": "These are one-electron levels of the repeated cell, with no exciton. Each shift is from the perfect crystal's edge, aligned by the atoms' potentials midway between faults, and a narrowing over the gap means that the bands overlap. r²SCAN looked for the edges at the crystal's valleys and along lines of the plane's zone, and the other functionals took its best k-points, which are in the cell's first two reciprocal vectors. A share is a level's within 4 Å of a fault's middle, where 27% of the atoms lie. A level that the fault binds weakly or repels depends on the faults' spacing. A shift away from the gap comes from the repetition, and a lone fault has none. Against 12 measured falls of an exciton's energy at stacking faults, HSE06's narrowing had a median error of 23% (0.03 eV). It was within 15% for six of seven faults in 4H-SiC and 78% too large for the (4,1) fault, and 31 to 52% too small in GaN, ZnO and GaAs. Other boundaries' levels weren't checked. Cells half as long again moved five narrowings by 0.02 eV (14%) on average, and more than doubled 3C-SiC's, which is polar.", "HSE06": {"perfect_gap_eV": 1.353, "narrowing_eV": 0.135, "last_filled_level": {"shift_eV": 0.159, "share_near_a_fault": 0.88, "k_in_the_plane": [0.0, 0.0]}, "first_empty_level": {"shift_eV": 0.024, "share_near_a_fault": 0.24, "k_in_the_plane": [0.0, 0.0]}}, "r2SCAN": {"perfect_gap_eV": 0.958, "narrowing_eV": 0.128, "last_filled_level": {"shift_eV": 0.154, "share_near_a_fault": 0.87, "k_in_the_plane": [0.0, 0.0]}, "first_empty_level": {"shift_eV": 0.026, "share_near_a_fault": 0.24, "k_in_the_plane": [0.0, 0.0]}}, "TASK": {"perfect_gap_eV": 1.666, "narrowing_eV": 0.149, "last_filled_level": {"shift_eV": 0.172, "share_near_a_fault": 0.88, "k_in_the_plane": [0.0, 0.0]}, "first_empty_level": {"shift_eV": 0.022, "share_near_a_fault": 0.23, "k_in_the_plane": [0.0, 0.0]}}, "agreement_on_the_narrowing": "The methods agree on the sign. They span 0.021, or 15% of their mean size."}, "at_the_fault_r2SCAN": {"energy_for_each_cell_of_the_plane_meV": 993.2, "area_of_that_cell_ang2": 22.72, "on_the_coarser_mesh_mJ_per_m2": 700, "expansion_along_the_normal_ang": 0.356, "nearest_inequivalent_atoms": [{"element": "Ga", "height_ang": -5.2, "neighbours_ang": "4 As at 2.451", "bader_charge_e": 0.77}, {"element": "As", "height_ang": -5.18, "neighbours_ang": "2 Ga at 2.450, 2 Ga at 2.458", "bader_charge_e": -0.77}, {"element": "As", "height_ang": -3.22, "neighbours_ang": "1 Ga at 2.418, 2 Ga at 2.431, 1 Ga at 2.451", "bader_charge_e": -0.76}, {"element": "Ga", "height_ang": -3.19, "neighbours_ang": "2 As at 2.431, 1 As at 2.438, 1 As at 2.459", "bader_charge_e": 0.78}, {"element": "Ga", "height_ang": -1.32, "neighbours_ang": "1 As at 2.418, 2 As at 2.450, 1 As at 2.536", "bader_charge_e": 0.76}, {"element": "As", "height_ang": -1.19, "neighbours_ang": "1 Ga at 2.438, 2 Ga at 2.450, 1 Ga at 2.536", "bader_charge_e": -0.78}]}, "starts_on_the_coarser_mesh_r2SCAN": [{"start": "the ideal structure", "atoms": 60, "energy_mJ_per_m2": 700, "sideways_move_from_the_ideal_ang": 0.29, "ended": "as the one given"}, {"start": "the potential's lowest", "atoms": 60, "energy_mJ_per_m2": 700, "sideways_move_from_the_ideal_ang": 0.29}, {"start": "a shake of the best", "atoms": 60, "energy_mJ_per_m2": 700, "sideways_move_from_the_ideal_ang": 0.29}], "perfect_crystal_r2SCAN": {"space_group": "F-43m (216)", "unstrained_cell_to_which_the_indices_refer": {"a_ang": 5.668, "b_ang": 5.668, "c_ang": 5.668, "alpha": 90.0, "beta": 90.0, "gamma": 90.0}, "bulk_modulus_at_fixed_shape_and_sites_GPa": 72, "unstrained_gap_eV": 0.96, "atoms": [{"element": "Ga", "neighbours_ang": "4 As at 2.454", "bader_charge_e": 0.77}, {"element": "As", "neighbours_ang": "4 Ga at 2.454", "bader_charge_e": -0.77}]}, "structure_r2SCAN": {"space_group": "Pmmn (59)", "cell_ang": [[4.008, 0.0, 0.0], [0.0, 5.668, 0.0], [0.0, 0.0, 60.831]], "atoms_ang": ["Ga 2.004 2.978 0.633", "As 0.000 4.394 0.634", "Ga 0.000 0.143 2.639", "As 2.004 1.560 2.636", "Ga 2.004 2.978 4.638", "As 0.000 4.395 4.644", "Ga 0.000 0.144 6.651", "As 2.004 1.560 6.639", "Ga 2.004 2.984 8.635", "As 0.000 4.394 8.657", "Ga 0.000 0.164 10.651", "As 2.004 1.540 10.616", "Ga 2.004 3.033 12.518", "As 0.000 4.437 12.651", "As 2.004 2.648 15.024", "Ga 0.000 4.052 15.157", "As 0.000 -0.123 17.059", "Ga 2.004 1.253 17.024", "As 2.004 2.691 19.018", "Ga 0.000 4.101 19.040", "As 0.000 -0.143 21.036", "Ga 2.004 1.273 21.025", "As 2.004 2.690 23.031", "Ga 0.000 4.107 23.037", "As 0.000 -0.143 25.039", "Ga 2.004 1.274 25.036", "As 2.004 2.691 27.041", "Ga 0.000 4.107 27.042", "As 0.000 -0.143 29.045", "Ga 2.004 1.274 29.045", "As 2.004 2.691 31.050", "Ga 0.000 4.107 31.049", "As 0.000 -0.143 33.051", "Ga 2.004 1.274 33.055", "As 2.004 2.690 35.060", "Ga 0.000 4.107 35.053", "As 0.000 -0.143 37.055", "Ga 2.004 1.273 37.066", "As 2.004 2.691 39.073", "Ga 0.000 4.101 39.051", "As 0.000 -0.123 41.032", "Ga 2.004 1.253 41.067", "As 2.004 2.648 43.067", "Ga 0.000 4.052 42.933", "Ga 2.004 3.033 45.573", "As 0.000 4.437 45.440", "Ga 0.000 0.164 47.439", "As 2.004 1.540 47.475", "Ga 2.004 2.984 49.456", "As 0.000 4.394 49.434", "Ga 0.000 0.144 51.440", "As 2.004 1.560 51.452", "Ga 2.004 2.978 53.453", "As 0.000 4.395 53.447", "Ga 0.000 0.143 55.452", "As 2.004 1.560 55.455", "Ga 2.004 2.978 57.458", "As 0.000 4.394 57.457", "Ga 0.000 0.143 59.461", "As 2.004 1.560 59.461"]}, "run_times": ["r²SCAN relaxation of the perfect crystal, in the DFT code (2 atoms): 9 s on 8 vCPUs (AMD EPYC).", "a search of a boundary's structures on the learned potential PET-MAD (60 atoms): 50 s on 16 vCPUs (Intel Xeon).", "r²SCAN relaxation of a fault, with single points of it and of the perfect crystal, in the DFT code (60 atoms): 985 s on 16 vCPUs (AMD EPYC).", "HSE06 single points on r²SCAN's structures, in the DFT code (60 atoms): 34 s on one H200.", "PBEsol search for the perfect crystal's volume, in the DFT code (2 atoms): 3 s on 8 vCPUs (AMD EPYC).", "PBEsol single points on r²SCAN's structures, in the DFT code (60 atoms): 158 s on 16 vCPUs (AMD EPYC).", "LDA search for the perfect crystal's volume, in the DFT code (2 atoms): 4 s on 8 vCPUs (AMD EPYC).", "LDA single points on r²SCAN's structures, in the DFT code (60 atoms): 155 s on 16 vCPUs (AMD EPYC).", "TASK single points on r²SCAN's structures, in the DFT code (60 atoms): 349 s on 16 vCPUs (AMD EPYC)."]}